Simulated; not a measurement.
{"material": "amorphous Zr₀.₇Si₀.₃O₂ on monolayer WSe₂", "family": "amorphous insulators on monolayer channels", "design": {"channel": "WSe2", "host": "Zr", "guest": "Si", "share": 0.3, "nitrogen": 0}, "what": "one cell of amorphous Zr₀.₇Si₀.₃O₂", "formula": "Zr24O68Si10", "method": "Quenched from the melt with the learned potential PET-MAD, which also gave the vibrations, and relaxed with its cell in r²SCAN (our DFT code). The gap with vibrations is from one snapshot, so its difference from the gap at rest is noisy. A gap is at Γ. It passes over one filled level for every 20 anions, and up to as many empty ones that are spread over fewer than ten atoms. The optical permittivity is from r²SCAN in VASP.", "check_against_measurements": {"summary": "This method failed its check, against 20 barriers for holes by photoemission on MoS₂ and WS₂ of one or more layers. A change of insulator was 1.31 eV off (root mean square), where 0.5 was allowed and predicting no change gives 1.28. The values were 1.0 eV off, and the worst, one each of TiO₂ and ZnO, 2.5 eV. Three changes of channel on silica were 0.95 eV off, against 0.57. Six conduction edges by internal photoemission were from 0.4 eV too low to 1.4 eV too high. These figures are from before hydrogen was tethered to the anions in the melt. The channel's gap, which the barrier for electrons subtracts, is unchecked, as are the density, the permittivity and the bonds.", "properties": {}}, "caveats": ["By our own rule, a cell is partly crystallised if its cations' strongest Bragg peak is over half a perfect crystal's. Glassy ones have 0.15 to 0.4 of it, and some lie between.", "The hybrid's gaps of these glasses can miss those of real films by about 2 eV either way. Silica's is 9.9 eV against a measured 8.9 (Afanas'ev and Stesmans, 2000)."], "quench_ps": 13.8, "partly_crystallised": false, "density_g_cm3": 4.218, "optical_permittivity_zz": 3.598, "gap_ev": {"r2scan": 4.228, "hse06": 5.345, "dielectric_dependent_pbe0": 6.385, "dielectric_dependent_pbe0_with_vibrations": 6.369}, "cations": {"Si": {"anions_around": 4.0, "median_bond_angstrom": 1.633}, "Zr": {"anions_around": 6.292, "median_bond_angstrom": 2.112}}, "largest_force_left_ev_angstrom": 0.039, "structure_from_learned_potential": {"lattice_angstrom": [[11.234, 0.0, 0.0], [0.0, 11.234, 0.0], [0.0, 0.0, 11.234]], "sites_fractional": [["O", 0.2694, 0.446, 0.6429], ["O", 0.2749, 0.3009, 0.8338], ["O", 0.913, 0.1806, 0.198], ["O", 0.1644, 0.682, 0.8072], ["Zr", 0.4556, 0.8303, 0.8505], ["O", 0.4506, 0.4542, 0.8029], ["O", 0.6818, 0.9672, 0.0748], ["O", 0.5664, 0.9127, 0.7071], ["O", 0.5829, 0.6986, 0.8287], ["Zr", 0.0085, 0.6165, 0.7687], ["Si", 0.927, 0.4716, 0.2032], ["Si", 0.3513, 0.3727, 0.7298], ["O", 0.3722, 0.8184, 0.6727], ["O", 0.8934, 0.0804, 0.9936], ["Si", 0.0163, 0.7717, 0.4921], ["O", 0.5109, 0.2194, 0.4227], ["O", 0.6192, 0.1497, 0.711], ["Si", 0.5586, 0.2341, 0.2853], ["Zr", 0.9562, 0.9732, 0.8574], ["O", 0.8914, 0.7021, 0.4889], ["O", 0.9746, 0.386, 0.0952], ["O", 0.4165, 0.8164, 0.0313], ["O", 0.1109, 0.1254, 0.9113], ["O", 0.0048, 0.1048, 0.3909], ["Zr", 0.3385, 0.1231, 0.4718], ["O", 0.8186, 0.5355, 0.1281], ["Zr", 0.5008, 0.9686, 0.1019], ["Zr", 0.194, 0.6215, 0.2878], ["O", 0.8124, 0.9858, 0.2735], ["O", 0.7499, 0.1754, 0.5169], ["O", 0.7994, 0.7604, 0.0209], ["O", 0.1606, 0.2037, 0.1383], ["O", 0.0877, 0.7737, 0.3672], ["O", 0.7043, 0.6612, 0.6065], ["Zr", 0.6074, 0.2806, 0.5773], ["Si", 0.2294, 0.0902, 0.1858], ["O", 0.5045, 0.2634, 0.9289], ["Si", 0.7526, 0.746, 0.4986], ["Zr", 0.7539, 0.1358, 0.1238], ["Zr", 0.503, 0.7205, 0.3364], ["Zr", 0.4714, 0.1372, 0.8122], ["O", 0.1445, 0.5154, 0.4231], ["Zr", 0.9941, 0.9401, 0.309], ["O", 0.2752, 0.8705, 0.8699], ["O", 0.7546, 0.2842, 0.0336], ["Zr", 0.9881, 0.7017, 0.0695], ["Zr", 0.2242, 0.867, 0.0408], ["Zr", 0.1943, 0.8296, 0.7104], ["Zr", 0.8249, 0.4419, 0.9689], ["O", 0.6467, 0.4565, 0.9034], ["O", 0.9305, 0.7813, 0.7914], ["O", 0.7037, 0.2453, 0.2863], ["O", 0.3315, 0.7283, 0.3265], ["O", 0.3118, 0.1036, 0.3014], ["O", 0.4609, 0.0016, 0.5275], ["O", 0.4555, 0.4709, 0.0421], ["O", 0.5518, 0.1236, 0.1901], ["O", 0.7057, 0.738, 0.3595], ["O", 0.8062, 0.5787, 0.8091], ["O", 0.7473, 0.8847, 0.5426], ["O", 0.778, 0.9397, 0.8116], ["O", 0.9228, 0.8027, 0.208], ["Zr", 0.9091, 0.298, 0.7041], ["Si", 0.5143, 0.4075, 0.9304], ["O", 0.972, 0.2784, 0.5288], ["Zr", 0.737, 0.0222, 0.6506], ["O", 0.1054, 0.2184, 0.7012], ["O", 0.9873, 0.9158, 0.4981], ["O", 0.7447, 0.3677, 0.6883], ["O", 0.5558, 0.8521, 0.2273], ["O", 0.0806, 0.9673, 0.7237], ["O", 0.9362, 0.3193, 0.8795], ["O", 0.0486, 0.865, 0.9813], ["O", 0.5249, 0.5686, 0.2497], ["O", 0.9826, 0.5733, 0.9444], ["O", 0.5069, 0.994, 0.9158], ["O", 0.9027, 0.401, 0.3245], ["O", 0.2183, 0.0033, 0.5351], ["O", 0.0235, 0.5787, 0.2122], ["O", 0.204, 0.2362, 0.4953], ["Si", 0.4392, 0.4715, 0.1869], ["Zr", 0.7465, 0.8408, 0.1964], ["O", 0.1361, 0.9754, 0.1963], ["O", 0.5206, 0.7721, 0.506], ["O", 0.8971, 0.1046, 0.699], ["O", 0.5675, 0.4509, 0.5778], ["Zr", 0.6439, 0.5333, 0.7158], ["O", 0.3196, 0.0271, 0.0876], ["Zr", 0.0668, 0.0895, 0.565], ["Zr", 0.8713, 0.2317, 0.375], ["Zr", 0.76, 0.7572, 0.8507], ["Si", 0.4823, 0.8771, 0.5928], ["O", 0.3033, 0.0874, 0.7713], ["O", 0.0897, 0.7203, 0.6033], ["O", 0.1689, 0.7193, 0.1184], ["O", 0.4294, 0.2651, 0.6623], ["Si", 0.1957, 0.178, 0.8071], ["O", 0.0076, 0.4578, 0.6738], ["O", 0.3028, 0.4982, 0.2178], ["Zr", 0.1283, 0.3959, 0.5427], ["Zr", 0.0079, 0.2185, 0.0412], ["O", 0.4838, 0.3412, 0.2298]]}, "structure_after_r2scan": {"lattice_angstrom": [[11.313, 0.057, 0.145], [0.057, 11.008, 0.113], [0.145, 0.113, 11.251]], "sites_fractional": [["O", 0.2695, 0.4514, 0.6422], ["O", 0.2701, 0.3056, 0.8355], ["O", 0.9133, 0.1746, 0.2009], ["O", 0.1693, 0.6834, 0.8009], ["Zr", 0.4547, 0.8265, 0.8493], ["O", 0.4447, 0.4639, 0.8092], ["O", 0.6812, 0.9655, 0.0729], ["O", 0.5696, 0.9085, 0.7019], ["O", 0.5859, 0.6963, 0.832], ["Zr", 0.0152, 0.6194, 0.7694], ["Si", 0.9257, 0.4757, 0.2045], ["Si", 0.3502, 0.3821, 0.7343], ["O", 0.3787, 0.811, 0.6736], ["O", 0.8935, 0.079, 0.9966], ["Si", 0.0182, 0.777, 0.4903], ["O", 0.5066, 0.2172, 0.4274], ["O", 0.6133, 0.1468, 0.7074], ["Si", 0.5569, 0.2273, 0.289], ["Zr", 0.9525, 0.9737, 0.8564], ["O", 0.8965, 0.7041, 0.4827], ["O", 0.968, 0.3861, 0.097], ["O", 0.4105, 0.8154, 0.0299], ["O", 0.1133, 0.124, 0.913], ["O", 0.008, 0.1102, 0.3903], ["Zr", 0.3365, 0.1105, 0.4688], ["O", 0.8204, 0.5453, 0.1311], ["Zr", 0.5014, 0.9635, 0.1003], ["Zr", 0.1957, 0.6261, 0.287], ["O", 0.806, 0.983, 0.2724], ["O", 0.7492, 0.1753, 0.5163], ["O", 0.8035, 0.7624, 0.0184], ["O", 0.1612, 0.2139, 0.1359], ["O", 0.0889, 0.7835, 0.3631], ["O", 0.7166, 0.6628, 0.6121], ["Zr", 0.6045, 0.2848, 0.576], ["Si", 0.2282, 0.0953, 0.1816], ["O", 0.4977, 0.2645, 0.9325], ["Si", 0.7572, 0.7453, 0.4961], ["Zr", 0.753, 0.1312, 0.129], ["Zr", 0.506, 0.709, 0.3411], ["Zr", 0.468, 0.1409, 0.8141], ["O", 0.1413, 0.5195, 0.4244], ["Zr", 0.9889, 0.9474, 0.3035], ["O", 0.2759, 0.8743, 0.8635], ["O", 0.7515, 0.2856, 0.0409], ["Zr", 0.9919, 0.7027, 0.0683], ["Zr", 0.2236, 0.8739, 0.0346], ["Zr", 0.2003, 0.8366, 0.7022], ["Zr", 0.8227, 0.4449, 0.973], ["O", 0.6445, 0.4536, 0.9027], ["O", 0.93, 0.7835, 0.7897], ["O", 0.7004, 0.2444, 0.2889], ["O", 0.3359, 0.7249, 0.3321], ["O", 0.3029, 0.0979, 0.301], ["O", 0.4622, 0.9874, 0.5153], ["O", 0.456, 0.4773, 0.0459], ["O", 0.5534, 0.1106, 0.2015], ["O", 0.7086, 0.7315, 0.36], ["O", 0.8081, 0.5756, 0.8151], ["O", 0.7457, 0.8872, 0.5348], ["O", 0.7763, 0.9422, 0.8103], ["O", 0.9245, 0.8047, 0.2051], ["Zr", 0.9082, 0.3013, 0.7061], ["Si", 0.511, 0.4111, 0.9328], ["O", 0.9729, 0.2802, 0.5298], ["Zr", 0.7366, 0.0217, 0.6477], ["O", 0.1038, 0.2231, 0.7025], ["O", 0.9833, 0.9219, 0.4978], ["O", 0.7426, 0.3654, 0.6861], ["O", 0.5566, 0.8362, 0.2191], ["O", 0.0806, 0.9714, 0.7249], ["O", 0.9318, 0.3201, 0.8821], ["O", 0.0496, 0.8642, 0.9758], ["O", 0.5261, 0.5541, 0.2581], ["O", 0.986, 0.5741, 0.9441], ["O", 0.5077, 0.9911, 0.9132], ["O", 0.8959, 0.4055, 0.3272], ["O", 0.2175, 0.9909, 0.541], ["O", 0.0278, 0.577, 0.2108], ["O", 0.2062, 0.2302, 0.4993], ["Si", 0.4377, 0.466, 0.1901], ["Zr", 0.7475, 0.8337, 0.1938], ["O", 0.1305, 0.9826, 0.1862], ["O", 0.5275, 0.7543, 0.5111], ["O", 0.8966, 0.1069, 0.6974], ["O", 0.5695, 0.4588, 0.5794], ["Zr", 0.6471, 0.5338, 0.7178], ["O", 0.322, 0.0326, 0.0847], ["Zr", 0.0656, 0.0909, 0.566], ["Zr", 0.87, 0.2334, 0.3772], ["Zr", 0.7602, 0.7567, 0.8511], ["Si", 0.4894, 0.8665, 0.5908], ["O", 0.3039, 0.0921, 0.7644], ["O", 0.0915, 0.7269, 0.6009], ["O", 0.1715, 0.724, 0.1175], ["O", 0.4343, 0.2763, 0.6708], ["Si", 0.1946, 0.1811, 0.8058], ["O", 0.0088, 0.4602, 0.6738], ["O", 0.3022, 0.4966, 0.2217], ["Zr", 0.131, 0.3957, 0.5454], ["Zr", 0.0074, 0.2177, 0.0427], ["O", 0.4768, 0.3285, 0.2254]]}, "run_times": ["r²SCAN and HSE06 on the channel in our DFT code, 2 runs (3 to 12 atoms): 24 to 45 s each on 16 vCPUs (AMD EPYC, Intel Xeon).", "melt, quench and vibrations of the glass with PET-MAD, 6 runs (102 atoms): 1,764 to 1,959 s each on 4 vCPUs (AMD EPYC).", "r²SCAN relaxation of the glass in our DFT code, 6 runs (102 atoms): 129 to 312 s each on 16 vCPUs (AMD EPYC, Intel Xeon).", "levels of the glass in our DFT code, once with HSE06 and twice with dielectric-dependent PBE0, 6 runs (102 atoms): 191 to 314 s each on 16 vCPUs (AMD EPYC, Intel Xeon).", "melt and quench of the film with PET-MAD, 16 runs (132 atoms): 923 to 4,598 s each on 4 vCPUs (AMD EPYC, Intel Xeon).", "relaxation of the sheet on the film with PET-MAD and D3, 16 runs (168 atoms): 529 to 908 s each on 4 vCPUs (AMD EPYC).", "r²SCAN+rVV10 relaxation of the stack in our DFT code, 16 runs (168 atoms): 75 to 250 s each on 16 vCPUs (AMD EPYC, Intel Xeon)."]}